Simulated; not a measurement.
{"material": "amorphous Hf₀.₈Be₀.₂O₁.₁N₀.₄₇ on Si", "family": "amorphous insulators on silicon, germanium and other cubic channels", "design": {"channel": "Si", "host": "Hf", "guest": "Be", "share": 0.2, "nitrogen": 0.3}, "what": "one cell of amorphous Hf₀.₈Be₀.₂O₁.₁N₀.₄₇", "formula": "Be8Hf34N20O46", "method": "Quenched from the melt with the learned potential PET-MAD, which also gave the vibrations, and relaxed with its cell in r²SCAN (our DFT code). The gap with vibrations is from one snapshot, so its difference from the gap at rest is noisy. A gap is at Γ. It passes over one filled level for every 20 anions, and up to as many empty ones that are spread over fewer than ten atoms. The optical permittivity is from r²SCAN in VASP.", "check_against_measurements": {"summary": "This method failed its check, against internal photoemission from one group on 12 channels and photoemission from seven groups on silicon. Between channels, a change in the insulator's conduction edge over the channel's valence edge was 0.68 eV off (root mean square), where 0.5 was allowed and predicting no change gives 0.70. A change of insulator was 0.69 eV off for electrons, against 0.64, and 0.87 for holes, against 0.92. Without silica, both were about twice as far off as predicting no change. Against internal photoemission, the conduction edges of insulators other than silica lay 0.5 eV too low on silicon, on average, and 0.5 eV too high on germanium. Barriers for holes were 0.7 eV too high on average, and Al₂O₃'s and HfO₂'s on silicon 0.9 to 2.3 eV too high. Nine of the alloy channels weren't compared, SiGe among them. The channel's gap, which the barrier for electrons subtracts, is unchecked, as are the density, the permittivity and the bonds.", "properties": {}}, "caveats": ["By our own rule, a cell is partly crystallised if its cations' strongest Bragg peak is over half a perfect crystal's. Glassy ones have 0.15 to 0.4 of it, and some lie between.", "The hybrid's gaps of these glasses can miss those of real films by about 2 eV either way. Silica's is 9.9 eV against a measured 8.9 (Afanas'ev and Stesmans, 2000)."], "quench_ps": 13.8, "partly_crystallised": false, "density_g_cm3": 8.767, "optical_permittivity_zz": 4.797, "gap_ev": {"r2scan": 3.393, "hse06": 4.164, "dielectric_dependent_pbe0": 4.584, "dielectric_dependent_pbe0_with_vibrations": 4.346}, "cations": {"Be": {"anions_around": 3.625, "median_bond_angstrom": 1.641}, "Hf": {"anions_around": 6.206, "median_bond_angstrom": 2.133}}, "largest_force_left_ev_angstrom": 0.051, "structure_from_learned_potential": {"lattice_angstrom": [[11.085, 0.0, 0.0], [0.0, 11.085, 0.0], [0.0, 0.0, 11.085]], "sites_fractional": [["O", 0.3241, 0.5277, 0.1604], ["Be", 0.0083, 0.1383, 0.4655], ["N", 0.2371, 0.3858, 0.649], ["O", 0.7859, 0.4755, 0.915], ["Hf", 0.876, 0.3255, 0.5468], ["Be", 0.0713, 0.576, 0.4555], ["N", 0.3537, 0.1974, 0.5089], ["O", 0.0344, 0.3334, 0.1328], ["Hf", 0.649, 0.6018, 0.8738], ["O", 0.326, 0.3999, 0.3876], ["O", 0.581, 0.4605, 0.2519], ["Hf", 0.7876, 0.0305, 0.4975], ["Hf", 0.9427, 0.1768, 0.7708], ["O", 0.4857, 0.8521, 0.1075], ["O", 0.9956, 0.4902, 0.5571], ["O", 0.433, 0.5796, 0.6211], ["Hf", 0.2895, 0.575, 0.3339], ["Hf", 0.1971, 0.2571, 0.8126], ["N", 0.808, 0.9603, 0.0398], ["N", 0.8767, 0.5564, 0.1864], ["O", 0.7377, 0.2048, 0.481], ["O", 0.5978, 0.1778, 0.8173], ["O", 0.2018, 0.629, 0.4983], ["O", 0.3879, 0.812, 0.7642], ["N", 0.461, 0.5954, 0.9239], ["Hf", 0.0728, 0.0197, 0.2779], ["Hf", 0.9141, 0.5835, 0.9842], ["O", 0.2435, 0.6229, 0.7556], ["N", 0.625, 0.7155, 0.7274], ["O", 0.5974, 0.4575, 0.7597], ["N", 0.4092, 0.9571, 0.3321], ["O", 0.2039, 0.9566, 0.1701], ["O", 0.662, 0.9965, 0.3157], ["Hf", 0.4852, 0.2282, 0.6482], ["Hf", 0.9209, 0.8492, 0.9361], ["Hf", 0.8094, 0.9266, 0.2229], ["O", 0.5101, 0.2238, 0.3126], ["N", 0.9273, 0.1176, 0.5912], ["O", 0.4767, 0.0456, 0.6245], ["O", 0.3819, 0.3328, 0.076], ["Hf", 0.4408, 0.7859, 0.9396], ["O", 0.6195, 0.6457, 0.4272], ["Hf", 0.5616, 0.821, 0.3887], ["Hf", 0.0252, 0.6785, 0.2208], ["O", 0.3806, 0.0958, 0.0921], ["N", 0.5463, 0.3622, 0.5215], ["O", 0.1975, 0.7183, 0.258], ["O", 0.7937, 0.2912, 0.2379], ["Hf", 0.7177, 0.3171, 0.8649], ["Be", 0.8783, 0.0975, 0.0368], ["O", 0.8956, 0.0586, 0.3542], ["Hf", 0.3115, 0.7233, 0.6184], ["Hf", 0.6629, 0.3247, 0.359], ["Be", 0.2546, 0.0878, 0.143], ["N", 0.8286, 0.1732, 0.9214], ["O", 0.1757, 0.1727, 0.2191], ["Hf", 0.092, 0.4913, 0.7151], ["Hf", 0.7067, 0.5966, 0.2508], ["O", 0.0173, 0.2794, 0.4286], ["Hf", 0.6083, 0.5412, 0.5809], ["N", 0.9685, 0.8508, 0.2839], ["O", 0.0991, 0.5093, 0.3273], ["Hf", 0.0645, 0.9728, 0.6327], ["Hf", 0.331, 0.0106, 0.4957], ["O", 0.0973, 0.547, 0.0774], ["N", 0.0221, 0.6061, 0.8397], ["N", 0.7981, 0.4505, 0.4264], ["Hf", 0.4638, 0.2136, 0.9698], ["Hf", 0.3769, 0.478, 0.7787], ["O", 0.7079, 0.7801, 0.2602], ["O", 0.2213, 0.8852, 0.5937], ["Be", 0.4342, 0.303, 0.4239], ["O", 0.9078, 0.873, 0.5378], ["O", 0.172, 0.222, 0.9921], ["O", 0.4443, 0.8272, 0.5364], ["Hf", 0.8055, 0.7752, 0.6948], ["Be", 0.9446, 0.8022, 0.4224], ["Hf", 0.1717, 0.6396, 0.938], ["Be", 0.0786, 0.2002, 0.1104], ["Hf", 0.3324, 0.8312, 0.1995], ["Hf", 0.9338, 0.3957, 0.2656], ["N", 0.8054, 0.7196, 0.8895], ["N", 0.2272, 0.4511, 0.9003], ["N", 0.3892, 0.2774, 0.8031], ["Hf", 0.514, 0.0704, 0.2205], ["Hf", 0.6854, 0.0329, 0.9113], ["O", 0.6003, 0.1118, 0.0579], ["N", 0.1339, 0.0561, 0.4555], ["Hf", 0.2098, 0.3057, 0.4893], ["N", 0.0119, 0.7482, 0.0465], ["N", 0.1129, 0.096, 0.7603], ["O", 0.6674, 0.8879, 0.5298], ["O", 0.4195, 0.7067, 0.3171], ["Be", 0.8738, 0.5673, 0.5004], ["O", 0.6412, 0.6044, 0.0791], ["O", 0.9833, 0.0939, 0.1241], ["O", 0.5372, 0.9342, 0.8764], ["O", 0.9702, 0.8706, 0.7615], ["Hf", 0.5491, 0.884, 0.692], ["O", 0.732, 0.9509, 0.7442], ["O", 0.9571, 0.6638, 0.4232], ["Hf", 0.4915, 0.4861, 0.0882], ["Hf", 0.2053, 0.3934, 0.0729], ["O", 0.5839, 0.3553, 0.9896], ["O", 0.7934, 0.3025, 0.7026], ["O", 0.7951, 0.615, 0.6068], ["O", 0.2794, 0.776, 0.0128], ["N", 0.0242, 0.3329, 0.7702]]}, "structure_after_r2scan": {"lattice_angstrom": [[11.414, -0.305, -0.084], [-0.305, 11.124, 0.022], [-0.084, 0.022, 10.685]], "sites_fractional": [["O", 0.3245, 0.5292, 0.1634], ["Be", 0.9858, 0.1396, 0.4575], ["N", 0.2277, 0.3712, 0.6298], ["O", 0.7828, 0.4807, 0.911], ["Hf", 0.8827, 0.3284, 0.5565], ["Be", 0.0628, 0.5767, 0.4556], ["N", 0.3605, 0.1909, 0.5107], ["O", 0.0393, 0.3305, 0.138], ["Hf", 0.6509, 0.601, 0.8791], ["O", 0.3205, 0.3875, 0.3763], ["O", 0.589, 0.4571, 0.2519], ["Hf", 0.7782, 0.0315, 0.5132], ["Hf", 0.9467, 0.1762, 0.7792], ["O", 0.4883, 0.8456, 0.1322], ["O", 0.9845, 0.4949, 0.5571], ["O", 0.4296, 0.5827, 0.6141], ["Hf", 0.2773, 0.5643, 0.3414], ["Hf", 0.1985, 0.2628, 0.8018], ["N", 0.8078, 0.9633, 0.043], ["N", 0.8797, 0.5566, 0.1765], ["O", 0.731, 0.2008, 0.4853], ["O", 0.5941, 0.1802, 0.8213], ["O", 0.1891, 0.6202, 0.5162], ["O", 0.395, 0.813, 0.7697], ["N", 0.4638, 0.5937, 0.9272], ["Hf", 0.0724, 0.0202, 0.2783], ["Hf", 0.9196, 0.5861, 0.9677], ["O", 0.2552, 0.6229, 0.7578], ["N", 0.6274, 0.7134, 0.726], ["O", 0.5876, 0.4612, 0.7602], ["N", 0.4073, 0.9576, 0.3358], ["O", 0.2057, 0.9573, 0.1832], ["O", 0.6571, 0.9901, 0.3159], ["Hf", 0.4945, 0.2318, 0.6475], ["Hf", 0.9239, 0.8568, 0.9409], ["Hf", 0.8085, 0.9293, 0.2313], ["O", 0.5106, 0.221, 0.3084], ["N", 0.9213, 0.1214, 0.5973], ["O", 0.497, 0.0466, 0.6224], ["O", 0.3761, 0.3364, 0.068], ["Hf", 0.4473, 0.7789, 0.952], ["O", 0.6113, 0.6421, 0.4189], ["Hf", 0.5604, 0.813, 0.3792], ["Hf", 0.0254, 0.6804, 0.217], ["O", 0.38, 0.0952, 0.0917], ["N", 0.545, 0.3662, 0.5161], ["O", 0.1936, 0.7148, 0.2671], ["O", 0.7883, 0.2872, 0.2299], ["Hf", 0.7204, 0.3153, 0.8745], ["Be", 0.8784, 0.1014, 0.0452], ["O", 0.8897, 0.0579, 0.3603], ["Hf", 0.314, 0.7271, 0.6165], ["Hf", 0.666, 0.321, 0.3599], ["Be", 0.2609, 0.0887, 0.1534], ["N", 0.8279, 0.1815, 0.9321], ["O", 0.1832, 0.1762, 0.2214], ["Hf", 0.1072, 0.4948, 0.6983], ["Hf", 0.7169, 0.5939, 0.2515], ["O", 0.0032, 0.2807, 0.4206], ["Hf", 0.6027, 0.5446, 0.5793], ["N", 0.9673, 0.8535, 0.2774], ["O", 0.0925, 0.5107, 0.328], ["Hf", 0.0669, 0.9803, 0.6286], ["Hf", 0.3519, 0.0052, 0.5074], ["O", 0.0994, 0.5474, 0.0737], ["N", 0.03, 0.6041, 0.8232], ["N", 0.7996, 0.4508, 0.4206], ["Hf", 0.4641, 0.2187, 0.9692], ["Hf", 0.3838, 0.4822, 0.7784], ["O", 0.7163, 0.7767, 0.266], ["O", 0.2229, 0.8888, 0.5926], ["Be", 0.4333, 0.3021, 0.4177], ["O", 0.9025, 0.8737, 0.5342], ["O", 0.164, 0.2272, 0.9874], ["O", 0.4485, 0.8312, 0.5383], ["Hf", 0.8041, 0.7781, 0.6875], ["Be", 0.9408, 0.8025, 0.4199], ["Hf", 0.171, 0.6439, 0.9336], ["Be", 0.0853, 0.2022, 0.1105], ["Hf", 0.3243, 0.8292, 0.2087], ["Hf", 0.9295, 0.3921, 0.2605], ["N", 0.8126, 0.7212, 0.8885], ["N", 0.2246, 0.4498, 0.8901], ["N", 0.3892, 0.2816, 0.7976], ["Hf", 0.5162, 0.0653, 0.2217], ["Hf", 0.6882, 0.0373, 0.9163], ["O", 0.5971, 0.1116, 0.0558], ["N", 0.1199, 0.0754, 0.4593], ["Hf", 0.2081, 0.2739, 0.4733], ["N", 0.0249, 0.7495, 0.0334], ["N", 0.1092, 0.0982, 0.7639], ["O", 0.6696, 0.8726, 0.529], ["O", 0.4025, 0.7043, 0.3363], ["Be", 0.8711, 0.5667, 0.5], ["O", 0.6402, 0.6108, 0.0809], ["O", 0.9895, 0.0943, 0.1232], ["O", 0.5594, 0.913, 0.8884], ["O", 0.9643, 0.8795, 0.7619], ["Hf", 0.5573, 0.8786, 0.694], ["O", 0.7333, 0.9664, 0.7333], ["O", 0.9575, 0.6662, 0.4205], ["Hf", 0.4887, 0.4833, 0.0966], ["Hf", 0.204, 0.3969, 0.0694], ["O", 0.5834, 0.3592, 0.997], ["O", 0.7866, 0.305, 0.7077], ["O", 0.791, 0.6184, 0.6012], ["O", 0.2868, 0.7773, 0.0164], ["N", 0.0225, 0.333, 0.7496]]}, "run_times": ["r²SCAN and HSE06 on the channel's crystal in our DFT code (8 atoms): 26 s on 16 vCPUs (Intel Xeon).", "melt, quench and vibrations of the glass with PET-MAD, 6 runs (108 atoms): 1,067 to 4,446 s each on 4 vCPUs (AMD EPYC, Intel Xeon).", "r²SCAN relaxation of the glass in our DFT code, 6 runs (108 atoms): 284 to 1,120 s each on 16 vCPUs (AMD EPYC, Intel Xeon).", "levels of the glass in our DFT code, once with HSE06 and twice with dielectric-dependent PBE0, 6 runs (108 atoms): 566 to 834 s each on 16 vCPUs (AMD EPYC, Intel Xeon).", "melt and quench of the insulator on the channel with PET-MAD, 10 runs (220 atoms): 476 to 1,952 s each on 16 vCPUs (AMD EPYC, Intel Xeon).", "r²SCAN relaxation of the stack in our DFT code, 10 runs (220 atoms): 134 to 892 s each on 16 vCPUs (AMD EPYC, Intel Xeon)."]}